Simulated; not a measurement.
{"subject": "Diffusion of one Ru adatom on Cu(111) with Ta in a quarter of its top layer", "series": ["Adatoms on Cu(111) with Ta in a quarter of its top layer, in which the adatom changes", "Ru adatoms on Cu(111), with a solute in a quarter of its top layer, in which the solute changes"], "substrate": "The cell has Cu₆₀Ta₄ and one adatom, in 10.07 × 10.07 Å at 60°, and is 21.7 Å high. It was cut from the fcc crystal (a = 3.561 Å in r²SCAN+rVV10), with close-packed rows along x, and its lowest 32 atoms are held. The added element's arrangement is a chosen model, p(2×2), and wasn't compared with others, such as mixed, clustered or misfitted ones. The clean slab was relaxed in each semilocal method, also from one random shake, which found nothing lower by over 0.02 eV. No other reconstruction was tried, whatever the real face does.", "method": {"r²SCAN+rVV10": "Plane-wave PAW in the DFT code, with a cutoff of 450 eV (the middle of a smooth one), 3 × 3 k-points centred on Γ, Gaussian smearing of 0.15 eV extrapolated to zero, and a dipole correction. Spin is collinear, with a free moment. Each site and saddle is converged to 0.03 eV/Å on DFT's own forces, and each saddle's DFT curvature along its path is negative or nearly zero, unless a doubt says otherwise. Forces had an SCF tolerance of 1e-6 eV an atom, which is looser than the default. Each energy had the default, and the program's search for lower electronic states.", "PBEsol": "Converged in the same way at its own lattice constant (+0.1%), with a cutoff of 420 eV. Its points began at r²SCAN+rVV10's, and it had no search of its own for other sites or paths.", "RPBE": "Converged in the same way at its own lattice constant (+3.2%), with a cutoff of 420 eV. Its points began at r²SCAN+rVV10's, and it had no search of its own for other sites or paths.", "search": "The learned potential PET-MAD-S v1.6.0, corrected to this case's 55 r²SCAN+rVV10 points, proposed the structures. From 10 unlike places it found 3 sites and traced 5 paths between sites, and 6 exchanges with one surface atom, of which DFT followed the lowest if it came within about 0.6 eV of the hops. Every energy here is DFT's, but which sites a saddle joins, and the stability of each point in other directions, rest on that corrected potential.", "left_out": "The energies have no zero-point or thermal part, and no spin–orbit coupling. The cell is neutral, and the surface has no defects but those named."}, "known_errors": ["No measurement on a strained, capped, alloyed or partly covered metal was compared. Against 87 measured barriers on flat faces, mostly of metals, r²SCAN+rVV10's median error is 26% (0.08 eV), more often too high than too low, which misses our mark of 20%. Between cases that share an adatom or a substrate and differ by over 0.1 eV, it has the right order in 169 of 186 pairs, with a mean error of 47% of the mean difference. The measurements have errors too, and those of different laboratories sometimes differ severalfold. On the 67 that all three have, the median errors are 25% in r²SCAN+rVV10, 26% in PBEsol and 19% in RPBE.", "Against 26 measured adsorption energies of metal atoms, nearly all on metals, r²SCAN+rVV10's median error is 26% (0.53 eV; always guessing the measured median gives 15%), and it binds too strongly in 21. That misses our mark of 10%.", "A harder search from other starts, begun on another potential, was made for 24 random cases of this sort. It changed none of 31 barriers by over 0.03 eV, and 2 more had a value in only one of the searches. Rearranged structures are only met by chance, and it met one over 0.1 eV below the usual search's lowest in 1 of those cases. In one its lowest site was 1.6 eV (20%) higher.", "In 15 random cases on flat metals, two more layers with a finer k-mesh and more vacuum changed barriers by a mean of 0.01 eV (2% of their mean size) and at most 0.03 eV, and adsorption energies by a mean of 0.04 eV (1% or less of their mean size) and at most 0.14 eV. In 1 case the larger cell gave no barrier. In one more the two cells' lowest sites were unlike structures, 2.8 eV apart.", "In 11 random cases on flat metals, a wider cell changed barriers by a mean of 0.01 eV (3% of their mean size) and at most 0.07 eV, and adsorption energies by a mean of 0.04 eV (1% of their mean size) and at most 0.11 eV. In one more the two cells' lowest sites were unlike structures, 1.1 eV apart."], "meanings": "An adsorption energy is from the clean slab and the free atom, and is negative where the atom binds. A barrier for hopping is the highest saddle on the lowest route that was found from the adatom's lowest site to a copy of it, less that site's energy. A structure counts as rearranged, and not as a site, if an atom of the slab has left its place, or if the adatom lies over 2 Å below where it would touch the slab from above (by covalent radii). In an exchange the adatom takes a surface atom's place, and that atom becomes the adatom. Its barrier also counts from the lowest site.", "doubts": ["Some of these results are doubtful; see the notes after them."], "energies_eV": {"barrier for hopping, in the easiest direction": {"r²SCAN+rVV10": 0.4, "PBEsol": 0.439, "RPBE": 0.593}, "barrier for exchange with a surface atom": {"r²SCAN+rVV10": 0.397, "PBEsol": 0.422, "RPBE": 0.346}, "adsorption energy": {"r²SCAN+rVV10": -5.315, "PBEsol": -6.21, "RPBE": -4.955}, "energy after an exchange, from the adatom's lowest site": {"r²SCAN+rVV10": -1.54}, "adsorption energy in the rearranged structure": {"r²SCAN+rVV10": -6.566}}, "agreement_between_methods": ["The barrier for hopping spans 0.193 eV among these 3 methods, or 40% of their mean size.", "The adsorption energy spans 1.255 eV among these 3 methods, or 23% of their mean size.", "Of the easiest hop and exchange, exchange is lower in RPBE, while the two lie within 0.02 eV in r²SCAN+rVV10 and PBEsol.", "They agree on the sign of each energy that more than one of them gives."], "routes_in_r²SCAN+rVV10": {"barrier for hopping, in the easiest direction": "Routes of this height span the whole plane. On the corrected potential one of them has 3 moves, of 1.9, 1.7 and 1.9 Å, and advances by (-5.0, 0.0) Å.", "barrier for exchange with a surface atom": "On the corrected potential the Cu atom that is pushed out ends 3.0 Å from where the adatom was."}, "sites_and_saddles_in_r²SCAN+rVV10": {"lowest site": {"place": "0.2 Å from a bridge", "nearest_neighbours_A": "1 Ta at 2.19", "height_over_the_clean_slab's_outermost_atom_A": 1.68, "most_displaced_atom_of_the_slab": "Ta, by 0.46 Å", "adatom's_Bader_charge_e": -0.34, "adatom's_Hirshfeld_moment_muB": 0.0, "change_in_the_work_function_eV": -0.33, "atoms_around_the_adatom_A": "Ru 0.00 0.00 0.00; Ta 0.00 1.81 -1.23; Cu 1.43 -0.25 -1.93; Cu -1.44 -0.25 -1.93; Cu 0.00 -2.36 -1.72; Cu 2.53 1.94 -1.84; Cu -2.53 1.94 -1.84; Ta 2.54 -2.46 -1.67; Ta -2.54 -2.46 -1.67; Cu 0.00 -0.96 -3.89"}, "saddle of the hop": {"energy_over_the_lowest_site_eV": 0.4, "place": "0.7 Å from an fcc hollow (above no atom of the second layer)", "nearest_neighbours_A": "1 Cu at 2.33, 2 Cu at 2.59, 1 Ta at 2.64, 1 Ta at 2.65", "height_over_the_clean_slab's_outermost_atom_A": 1.49, "most_displaced_atom_of_the_slab": "Cu, by 0.58 Å", "adatom's_Bader_charge_e": -0.45, "adatom's_Hirshfeld_moment_muB": 1.13, "cell's_moment_muB": 0.65, "change_in_the_work_function_eV": -0.28, "adatom's_rough_share_of_the_motion_along_the_path": 0.54, "atoms_around_the_adatom_A": "Ru 0.00 0.00 0.00; Cu 0.00 1.07 -2.07; Cu 1.26 -1.57 -1.64; Cu -1.26 -1.57 -1.64; Ta -2.29 0.67 -1.14; Ta 2.29 0.67 -1.15; Cu -1.30 3.00 -1.57; Cu 1.30 3.00 -1.57; Cu -1.29 -0.05 -3.70; Cu 1.29 -0.05 -3.70; Ta 0.00 -3.75 -1.46"}, "saddle of the exchange": {"energy_over_the_lowest_site_eV": 0.397, "nearest_neighbours_A": "1 Ta at 2.24, 2 Cu at 2.36", "height_over_the_clean_slab's_outermost_atom_A": 1.66, "most_displaced_atom_of_the_slab": "Cu, by 1.38 Å, with its neighbours 1 Cu at 2.33, 1 Ru at 2.36, 1 Cu at 2.46, 1 Ta at 2.51, 1 Ta at 2.72 Å", "adatom's_Bader_charge_e": -0.36, "adatom's_Hirshfeld_moment_muB": 0.0, "change_in_the_work_function_eV": -0.18, "adatom's_rough_share_of_the_motion_along_the_path": 0.29, "atoms_around_the_adatom_A": "Ru 0.00 0.00 0.00; Ta -0.36 1.69 -1.43; Cu 1.17 -0.27 -2.03; Cu -2.28 -0.06 -0.60; Cu -0.27 -2.31 -1.70; Cu 2.19 1.99 -1.78; Ta 2.26 -2.46 -1.63; Cu -2.88 1.98 -1.84; Cu 3.50 -0.26 -1.82; Cu -0.34 -0.91 -3.84; Ta -2.79 -2.29 -1.64; Cu 0.93 1.27 -3.88"}, "end of the exchange": {"energy_over_the_lowest_site_eV": -1.54, "nearest_neighbours_A": "2 Ta at 2.41, 1 Cu at 2.51", "height_over_the_clean_slab's_outermost_atom_A": -0.03, "most_displaced_atom_of_the_slab": "Cu, by 2.58 Å, with its neighbours 2 Cu at 2.36, 1 Ru at 2.51, 1 Ta at 2.84 Å", "place": "in the place of the atom that it pushed out", "adatom's_Bader_charge_e": -0.6, "adatom's_Hirshfeld_moment_muB": -0.01, "cell's_moment_muB": 0.62, "change_in_the_work_function_eV": -0.07, "atoms_around_the_adatom_A": "Ru 0.00 0.00 0.00; Ta -1.22 -2.08 0.15; Ta 1.19 2.09 0.15; Cu -1.64 0.95 1.66; Cu 1.30 -2.23 -0.08; Cu 2.58 -0.02 -0.08; Cu -1.25 -0.74 -2.19; Cu 0.02 1.45 -2.19; Cu 1.28 -0.74 -2.18; Cu -2.65 -0.04 -0.23; Cu -1.29 2.32 -0.23; Cu 0.01 -2.91 -2.15; Cu 2.53 1.45 -2.15; Cu -2.52 1.46 -2.18"}, "other site 1": {"energy_over_the_lowest_site_eV": 0.001, "place": "0.2 Å from a bridge", "nearest_neighbours_A": "1 Ta at 2.18", "height_over_the_clean_slab's_outermost_atom_A": 1.72, "most_displaced_atom_of_the_slab": "Ta, by 0.56 Å", "adatom's_Bader_charge_e": -0.34, "adatom's_Hirshfeld_moment_muB": 0.0, "change_in_the_work_function_eV": -0.31, "atoms_around_the_adatom_A": "Ru 0.00 0.00 0.00; Ta 1.59 0.92 -1.17; Cu 0.52 -1.33 -1.97; Cu -0.90 1.11 -1.97; Cu -2.01 -1.16 -1.77; Cu 2.95 -1.20 -1.87; Cu 0.43 3.16 -1.87; Ta -0.84 -3.41 -1.70; Ta -3.37 0.97 -1.70; Cu 0.43 0.25 -3.89"}, "rearranged structure": {"energy_over_the_lowest_site_eV": -1.251, "nearest_neighbours_A": "1 Cu at 2.41, 2 Ta at 2.45", "height_over_the_clean_slab's_outermost_atom_A": 1.04, "most_displaced_atom_of_the_slab": "Cu, by 1.63 Å, with its neighbours 1 Cu at 2.31, 2 Cu at 2.37, 2 Cu at 2.40, 1 Ru at 2.41, 1 Ta at 2.58, 2 Ta at 2.70 Å", "adatom's_Bader_charge_e": -0.51, "adatom's_Hirshfeld_moment_muB": 0.0, "change_in_the_work_function_eV": 0.14, "atoms_around_the_adatom_A": "Ru 0.00 0.00 0.00; Cu 1.62 0.94 -1.51; Ta -0.79 2.05 -1.08; Ta 1.38 -1.71 -1.08; Cu -1.11 -2.12 -1.06; Cu -2.39 0.09 -1.06; Cu 3.10 -0.08 0.04; Cu 1.48 2.73 0.04; Cu -0.97 -0.56 -3.08; Cu 1.50 -0.58 -3.36; Cu 0.25 1.60 -3.36"}}, "clean_surface": {"work_function_eV": {"r²SCAN+rVV10": 4.47, "PBEsol": 4.49, "RPBE": 4.31}, "top_layer's_d_band_centre_from_the_Fermi_level_eV": {"r²SCAN+rVV10": {"Cu": -3.51, "Ta": -0.45}}}, "free_atom": {"moment_muB": {"r²SCAN+rVV10": 4.0, "PBEsol": 4.0, "RPBE": 4.0}}, "notes_on_the_results": {"doubts": ["The search met a structure in which the atom has gone beneath the surface, or displaced or reacted with its atoms, and which is 1.25 eV lower in r²SCAN+rVV10. So any barriers are those of a metastable adatom, and the barrier to that structure, which wasn't calculated, may be lower.", "In r²SCAN+rVV10 a path between sites that is lower than the hop leads down into a rearranged structure, on the corrected potential. It wasn't counted as a hop, so the atom may well sink or react before it hops, and no rates are given."]}, "run_times": ["r²SCAN+rVV10 relaxation of a bulk metal in the DFT code (1 atoms): 8 s on 8 vCPUs (AMD EPYC).", "r²SCAN+rVV10 relaxation of a clean slab (64 atoms): 464 s on 16 vCPUs (AMD EPYC).", "search for sites and paths on the learned potential PET-MAD-S v1.6.0 (65 atoms): 1,027 s on 8 vCPUs (AMD EPYC).", "r²SCAN+rVV10 single points that steer the search in the DFT code, 14 runs (65 atoms): 104 to 656 s each on 16 vCPUs (AMD EPYC, AMD EPYC 9755, Intel Xeon).", "search for sites and paths on the learned potential PET-MAD-S v1.6.0, corrected to the DFT points so far, 8 runs (65 atoms): 255 to 661 s each on 8 vCPUs (AMD EPYC, Intel Xeon).", "r²SCAN+rVV10 points that settle a minimum, and its search for lower states, in the DFT code, 5 runs (65 atoms): 507 to 1,752 s each on 16 vCPUs (AMD EPYC, Intel Xeon).", "r²SCAN+rVV10 points that settle a saddle, and its search for lower states, in the DFT code, 5 runs (65 atoms): 567 to 1,181 s each on 16 vCPUs (AMD EPYC, AMD EPYC 9R45).", "r²SCAN+rVV10 single point of a clean slab, with the search for lower states, in the DFT code (64 atoms): 743 s on 16 vCPUs (AMD EPYC).", "r²SCAN+rVV10 states of a free atom in the DFT code (1 atoms): 40 s on 8 vCPUs (AMD EPYC).", "r²SCAN+rVV10 single points for the adatom's vibrations in the DFT code, 2 runs (65 atoms): 199 to 722 s each on 16 vCPUs (AMD EPYC, Intel Xeon).", "PBEsol relaxation of a bulk metal in the DFT code (1 atoms): 7 s on 8 vCPUs (AMD EPYC).", "PBEsol relaxation of a clean slab, 2 runs (64 atoms): 33 to 321 s each on 16 vCPUs (AMD EPYC).", "PBEsol single point of a clean slab, with the search for lower states, in the DFT code (64 atoms): 247 s on 16 vCPUs (AMD EPYC).", "PBEsol states of a free atom in the DFT code (1 atoms): 14 s on 8 vCPUs (AMD EPYC).", "PBEsol points that settle a minimum, and its search for lower states, in the DFT code, 2 runs (65 atoms): 594 to 607 s each on 16 vCPUs (AMD EPYC 9755, Intel Xeon).", "PBEsol points that settle a saddle, and its search for lower states, in the DFT code, 2 runs (65 atoms): 706 to 1,039 s each on 16 vCPUs (AMD EPYC 9755, Intel Xeon).", "RPBE relaxation of a bulk metal in the DFT code (1 atoms): 6 s on 8 vCPUs (AMD EPYC).", "RPBE relaxation of a clean slab, 2 runs (64 atoms): 38 to 362 s each on 16 vCPUs (AMD EPYC).", "RPBE single point of a clean slab, with the search for lower states, in the DFT code (64 atoms): 335 s on 16 vCPUs (AMD EPYC).", "RPBE states of a free atom in the DFT code (1 atoms): 16 s on 8 vCPUs (AMD EPYC).", "RPBE points that settle a minimum, and its search for lower states, in the DFT code, 2 runs (65 atoms): 369 to 508 s each on 16 vCPUs (AMD EPYC, Intel Xeon 6975P-C).", "RPBE points that settle a saddle, and its search for lower states, in the DFT code, 2 runs (65 atoms): 726 to 2,755 s each on 16 vCPUs (Intel Xeon).", "PBEsol points that settle a saddle, and its search for lower states, in the DFT code (65 atoms): 54 s on one H100.", "RPBE points that settle a saddle, and its search for lower states, in the DFT code (65 atoms): 47 s on one H100."]}